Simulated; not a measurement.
{"material": "amorphous SiO₂/largely crystalline HfO₂ with an oxide layer of 75% V and 25% Sn", "family": "dipole layers between amorphous silica and largely crystalline hafnia", "design": {"dopant": "Sn", "codopant": "V", "share": 75}, "added_cations_1e14_per_cm2": {"Sn": 1.81, "V": 5.44}, "method": "Learned potentials made this structure. NEP89 quenched the two films, and PET-MAD relaxed them, and then, with every mass set to 25 u, melted the middle of the stack at 5000 K, held it at 3200 K for 4.5 ps, cooled it to 1400 K in 9 ps and then to 100 K, and relaxed it. r²SCAN at 500 eV (PAW, Γ point, dipole correction) then relaxed it for up to 12 steps, towards 0.12 eV/Å. Atoms tagged 0 stayed where the potentials put them, and those tagged 2 moved as one body. The undoped stacks' and crystalline oxides' values were calculated beforehand in the DFT code, with the same PAW files. A threshold shift is the vacuum step of a blank, which is the same stack with a layer of HfO₂, less this stack's.", "check_against_measurements": "This method missed its check: for six elements, differences between mean shifts were 0.32 V off, where 0.25 was allowed and predicting no change gives 0.44. That supports a large change's direction, and not its size. The other quantities are unchecked. No measured shift was compared for Sn. No measured shift was compared for V.", "limits": "There is no silicon channel, gate metal or fixed charge, and the layer was put at the interface by hand. The potentials have no explicit long-range electrostatics. PET-MAD's energies favour large dipoles more than r²SCAN's do, so it probably exaggerates differences between layers. The slab's free faces can set its gap. The melt's height is fixed by an assumed volume for each oxide, which the added thickness mostly repeats.", "note": "This is one small glass. Its step scatters from glass to glass by 0.6 to 1.2 V, depending on the layer, so only the mean of many is a prediction. A state's shares are as the DFT code divides it among the atoms, and another division would give other shares.", "zero_of_the_shifts": "The blank only adds HfO₂ to HfO₂, which should shift nothing, yet its vacuum step lies 0.26 ± 0.05 V from that of the stack with no layer, for an unknown cause. So the zero of these shifts is unsure by about that much, and those from the blank were mostly more negative than the measured ones. This layer's mean shift is negative from the blank and positive from the stack with no layer, so the calculation doesn't show which way it moves a threshold.", "threshold_shift_of_all_cells_V": {"mean": -0.144, "standard_error": 0.078, "cells": 119, "mean_from_the_stack_with_no_layer": 0.134}, "left_out_of_the_mean_because": "the gap was under 0.2 eV", "r2SCAN": {"vacuum_step_hafnia_less_silica_eV": -1.412, "slab_gap_eV": 0.06, "highest_filled_state_shares": {"O": 0.95, "Si": 0.0, "Hf": 0.04, "V": 0.0, "Sn": 0.0}, "lowest_empty_state_shares": {"O": 0.96, "Si": 0.0, "Hf": 0.03, "V": 0.0, "Sn": 0.0}, "threshold_shift_V": -0.137, "largest_force_left_eV_per_angstrom": 0.113, "dopants": {"Sn": {"effective_coordination_number": 4.33, "oxygen_bond_angstrom": 2.117, "share_of_its_oxygens_on_Si": 0.12, "share_of_its_oxygens_on_Hf": 0.5}, "V": {"effective_coordination_number": 3.94, "oxygen_bond_angstrom": 1.728, "share_of_its_oxygens_on_Si": 0.19, "share_of_its_oxygens_on_Hf": 0.33}}, "Si_O_Si_bridges": 44, "oxygens_on_one_Si": 8, "O_O_bonds": 0}, "structure_from_the_learned_potentials": {"cell_angstrom": [10.5, 10.5, 30.0], "elements": "O O Si O O O O O O O Si O O O Si Si O O Si Si O O Si Si O O Si O Si Si O Si Si Si Si Si O Si Si O Si O Si O O O O O Si O O O O O O Si O O O O O O O Si O O Si O O O O O Hf O O Hf O O O O O Hf Hf Hf O Hf O O O O Hf O O O Hf O O Hf Hf O O O O O O O Hf O O O Hf Hf Hf O O O O O O O O Hf O O O Hf Hf Hf O Hf O Hf O O Hf O O O O Hf Hf Hf O O O O O O O O O V O V O Sn O Sn O O O O O O O V V V V O O", "tags": "010111010010110100001001011111000111000000000101000011110111110111111000211212212211112222212211112211211212211121122121221121121222211211221221111111111111111111111111111", "positions_angstrom": [[8.918, 8.432, 8.412], [3.127, 10.29, 12.29], [9.775, 1.052, 7.178], [7.754, 9.982, 10.198], [10.01, 8.538, 10.629], [5.502, 0.406, 11.104], [4.837, 8.443, 8.01], [9.09, 6.728, 17.103], [6.283, 1.078, 8.626], [0.777, 1.049, 6.591], [5.378, 2.077, 16.112], [5.702, 6.305, 5.581], [0.782, 0.365, 11.103], [5.001, 6.558, 9.969], [7.134, 6.383, 6.454], [1.508, 10.171, 12.394], [3.78, 4.45, 5.326], [2.109, 9.531, 5.466], [1.842, 8.138, 6.307], [5.511, 2.351, 7.98], [10.396, 3.2, 13.903], [2.535, 3.349, 7.28], [4.111, 5.93, 5.977], [8.605, 3.39, 10.465], [6.579, 3.515, 7.757], [1.04, 8.61, 12.596], [0.384, 1.492, 10.033], [3.679, 5.937, 11.961], [0.144, 7.55, 11.738], [8.565, 8.601, 9.94], [4.159, 5.885, 7.601], [8.142, 3.76, 7.479], [2.794, 3.078, 8.849], [0.903, 4.449, 14.162], [2.276, 5.255, 11.391], [7.936, 6.241, 11.662], [8.94, 2.442, 6.879], [2.239, 0.499, 6.164], [9.228, 8.556, 6.821], [8.087, 7.658, 6.052], [5.133, 6.892, 8.444], [8.111, 5.044, 6.454], [3.501, 2.99, 6.016], [4.367, 2.756, 9.049], [4.866, 2.257, 6.506], [10.071, 2.722, 10.734], [2.849, 6.98, 5.658], [6.387, 6.275, 12.271], [3.508, 9.333, 8.339], [3.264, 0.193, 7.445], [6.653, 6.576, 7.996], [2.259, 8.384, 7.876], [8.961, 0.94, 13.176], [7.738, 7.288, 10.421], [1.724, 4.527, 12.739], [4.303, 9.825, 11.307], [0.204, 7.961, 6.364], [2.502, 4.323, 10.023], [7.503, 2.183, 10.604], [10.39, 7.773, 19.091], [4.875, 8.392, 11.799], [1.152, 0.549, 13.688], [8.663, 4.085, 8.99], [6.786, 0.782, 10.169], [3.519, 9.667, 9.886], [8.24, 4.657, 11.411], [4.996, 6.796, 11.558], [1.777, 1.946, 9.346], [10.464, 5.771, 14.526], [9.102, 10.183, 6.569], [2.8, 1.732, 5.233], [9.939, 0.973, 8.798], [10.325, 7.991, 24.34], [5.047, 10.429, 21.167], [3.439, 10.34, 19.202], [6.825, 2.744, 24.343], [1.697, 5.159, 21.083], [1.578, 4.037, 24.714], [3.325, 1.268, 22.953], [2.748, 4.805, 18.72], [10.323, 9.243, 22.757], [3.325, 2.742, 24.34], [5.098, 1.095, 19.437], [10.399, 9.147, 20.682], [7.372, 9.562, 15.625], [8.639, 6.439, 19.278], [8.575, 1.598, 24.767], [3.325, 6.519, 22.955], [6.826, 6.518, 22.954], [8.573, 9.287, 24.715], [8.575, 5.406, 23.242], [8.572, 10.295, 21.193], [10.326, 6.521, 22.951], [1.574, 1.596, 24.765], [1.747, 1.005, 19.12], [6.553, 3.253, 16.173], [7.449, 4.805, 18.767], [10.212, 3.728, 20.563], [3.325, 7.992, 24.342], [5.075, 1.596, 24.766], [1.643, 10.349, 21.136], [10.365, 5.267, 19.222], [10.324, 1.27, 22.954], [9.296, 6.826, 12.386], [8.178, 1.144, 17.355], [5.076, 6.846, 24.767], [2.533, 3.498, 17.151], [6.824, 9.242, 22.758], [10.324, 3.993, 22.76], [1.382, 7.07, 17.251], [6.781, 8.865, 20.711], [8.451, 1.082, 19.587], [6.826, 7.991, 24.342], [8.578, 7.847, 20.75], [8.499, 5.182, 21.065], [5.071, 4.037, 24.715], [8.572, 4.038, 24.717], [1.818, 4.282, 15.465], [6.825, 1.269, 22.955], [9.878, 1.034, 15.688], [8.577, 6.846, 24.767], [5.075, 0.156, 23.242], [3.614, 7.421, 19.01], [1.414, 1.985, 17.43], [3.325, 3.992, 22.757], [3.339, 3.806, 20.531], [6.745, 3.858, 20.622], [1.574, 0.157, 23.239], [5.048, 5.035, 20.993], [5.075, 5.407, 23.242], [5.074, 9.286, 24.715], [8.574, 0.157, 23.242], [6.825, 3.991, 22.759], [1.287, 9.653, 17.813], [3.433, 8.938, 20.693], [1.573, 9.287, 24.713], [6.668, 7.402, 19.021], [8.469, 2.565, 21.039], [3.325, 9.241, 22.757], [10.325, 2.742, 24.343], [1.603, 6.426, 19.318], [1.574, 5.407, 23.242], [1.574, 6.846, 24.767], [6.778, 10.333, 19.337], [4.1, 3.031, 16.038], [5.091, 7.93, 21.07], [1.452, 2.622, 20.45], [8.989, 9.357, 17.876], [5.581, 1.029, 14.881], [7.604, 5.856, 14.993], [5.201, 6.101, 17.023], [5.138, 7.369, 18.116], [4.889, 9.023, 14.752], [5.659, 9.931, 15.788], [10.332, 0.316, 19.503], [8.031, 3.234, 17.584], [9.549, 2.772, 18.843], [5.605, 5.126, 15.138], [6.76, 2.422, 19.058], [5.27, 0.921, 17.249], [1.159, 6.433, 11.103], [5.055, 2.569, 20.872], [9.249, 4.168, 16.308], [3.521, 2.422, 18.894], [5.193, 8.829, 17.278], [0.326, 8.411, 17.318], [9.126, 5.74, 15.71], [10.175, 1.452, 14.075], [8.82, 10.189, 16.439], [1.672, 7.862, 20.767], [10.124, 9.042, 15.788]]}, "structure_after_r2SCAN": {"cell_angstrom": [10.5, 10.5, 30.0], "elements": "O O Si O O O O O O O Si O O O Si Si O O Si Si O O Si Si O O Si O Si Si O Si Si Si Si Si O Si Si O Si O Si O O O O O Si O O O O O O Si O O O O O O O Si O O Si O O O O O Hf O O Hf O O O O O Hf Hf Hf O Hf O O O O Hf O O O Hf O O Hf Hf O O O O O O O Hf O O O Hf Hf Hf O O O O O O O O Hf O O O Hf Hf Hf O Hf O Hf O O Hf O O O O Hf Hf Hf O O O O O O O O O V O V O Sn O Sn O O O O O O O V V V V O O", "tags": "010111010010110100001001011111000111000000000101000011110111110111111000211212212211112222212211112211211212211121122121221121121222211211221221111111111111111111111111111", "positions_angstrom": [[8.918, 8.432, 8.412], [3.15, 10.264, 12.3], [9.775, 1.052, 7.178], [7.763, 9.964, 10.185], [10.011, 8.469, 10.632], [5.522, 0.379, 11.107], [4.837, 8.443, 8.01], [9.005, 6.187, 17.036], [6.283, 1.078, 8.626], [0.777, 1.049, 6.591], [5.338, 1.446, 15.969], [5.702, 6.305, 5.581], [0.831, 0.311, 11.045], [4.988, 6.542, 9.97], [7.134, 6.383, 6.454], [1.535, 10.094, 12.327], [3.78, 4.45, 5.326], [2.109, 9.531, 5.466], [1.842, 8.138, 6.307], [5.511, 2.351, 7.98], [10.275, 2.933, 13.722], [2.535, 3.349, 7.28], [4.111, 5.93, 5.977], [8.62, 3.373, 10.454], [6.579, 3.515, 7.757], [1.076, 8.54, 12.559], [0.4, 1.474, 10.015], [3.654, 5.89, 11.97], [0.126, 7.484, 11.749], [8.566, 8.576, 9.94], [4.159, 5.885, 7.601], [8.142, 3.76, 7.479], [2.794, 3.078, 8.849], [0.868, 4.09, 14.065], [2.266, 5.178, 11.4], [7.923, 6.214, 11.672], [8.94, 2.442, 6.879], [2.239, 0.499, 6.164], [9.228, 8.556, 6.821], [8.087, 7.658, 6.052], [5.133, 6.892, 8.444], [8.111, 5.044, 6.454], [3.501, 2.99, 6.016], [4.367, 2.756, 9.049], [4.866, 2.257, 6.506], [10.089, 2.704, 10.724], [2.849, 6.98, 5.658], [6.368, 6.228, 12.274], [3.508, 9.333, 8.339], [3.264, 0.193, 7.445], [6.653, 6.576, 7.996], [2.259, 8.384, 7.876], [8.991, 0.688, 12.746], [7.735, 7.268, 10.44], [1.741, 4.341, 12.712], [4.324, 9.799, 11.299], [0.204, 7.961, 6.364], [2.5, 4.31, 10.012], [7.513, 2.171, 10.602], [10.361, 7.164, 18.972], [4.869, 8.358, 11.797], [1.09, 0.433, 13.639], [8.663, 4.085, 8.99], [6.8, 0.768, 10.159], [3.523, 9.654, 9.891], [8.252, 4.634, 11.416], [4.973, 6.759, 11.56], [1.791, 1.936, 9.34], [10.43, 5.384, 14.534], [9.102, 10.183, 6.569], [2.8, 1.732, 5.233], [9.939, 0.973, 8.798], [10.318, 7.277, 24.252], [5.02, 9.757, 21.063], [3.436, 9.684, 19.082], [6.817, 2.029, 24.254], [1.657, 4.438, 20.974], [1.57, 3.323, 24.626], [3.318, 0.554, 22.865], [2.687, 4.142, 18.595], [10.316, 8.529, 22.668], [3.318, 2.028, 24.252], [5.083, 0.438, 19.262], [10.39, 8.472, 20.591], [7.385, 8.936, 15.515], [8.634, 5.783, 19.148], [8.568, 0.884, 24.679], [3.318, 5.805, 22.867], [6.819, 5.804, 22.866], [8.566, 8.572, 24.626], [8.568, 4.692, 23.154], [8.541, 9.589, 21.069], [10.319, 5.807, 22.863], [1.567, 0.882, 24.677], [1.733, 0.346, 18.974], [6.496, 2.63, 16.052], [7.454, 4.149, 18.664], [10.249, 3.102, 20.494], [3.318, 7.278, 24.254], [5.067, 0.882, 24.678], [1.671, 9.638, 21.027], [10.356, 4.636, 19.135], [10.317, 0.555, 22.866], [9.272, 6.802, 12.437], [8.166, 0.54, 17.305], [5.068, 6.132, 24.678], [2.476, 2.866, 16.987], [6.817, 8.528, 22.67], [10.317, 3.279, 22.672], [1.318, 6.468, 17.149], [6.868, 8.21, 20.602], [8.464, 0.386, 19.426], [6.819, 7.277, 24.253], [8.597, 7.14, 20.664], [8.493, 4.47, 20.966], [5.064, 3.323, 24.627], [8.564, 3.324, 24.628], [1.739, 3.74, 15.372], [6.818, 0.555, 22.866], [9.509, 0.554, 15.369], [8.57, 6.132, 24.679], [5.068, -0.558, 23.153], [3.62, 6.784, 18.932], [1.335, 1.37, 17.333], [3.317, 3.278, 22.668], [3.232, 3.1, 20.414], [6.832, 3.171, 20.524], [1.566, -0.558, 23.151], [5.048, 4.277, 20.85], [5.067, 4.692, 23.154], [5.067, 8.572, 24.627], [8.566, -0.557, 23.153], [6.817, 3.277, 22.67], [1.3, 9.04, 17.732], [3.326, 8.298, 20.574], [1.566, 8.573, 24.624], [6.639, 6.756, 18.974], [8.48, 1.855, 20.937], [3.318, 8.527, 22.669], [10.318, 2.028, 24.254], [1.57, 5.783, 19.157], [1.567, 4.693, 23.154], [1.566, 6.132, 24.678], [6.76, 9.666, 19.233], [4.019, 2.34, 15.895], [5.08, 7.361, 21.017], [1.445, 1.931, 20.357], [9.032, 8.828, 17.76], [5.558, 0.376, 14.758], [7.568, 5.303, 14.887], [5.194, 5.482, 16.918], [5.134, 6.75, 18.013], [4.901, 8.341, 14.657], [5.652, 9.289, 15.662], [10.35, -0.304, 19.476], [7.988, 2.585, 17.446], [9.491, 2.174, 18.791], [5.606, 4.57, 14.988], [6.727, 1.783, 18.979], [5.261, 0.311, 17.133], [1.111, 6.322, 11.16], [5.012, 1.837, 20.854], [9.202, 3.617, 16.244], [3.501, 1.771, 18.791], [5.215, 8.212, 17.188], [0.295, 7.846, 17.214], [9.072, 5.193, 15.643], [10.02, 1.181, 13.848], [8.827, 9.603, 16.257], [1.64, 7.156, 20.66], [10.161, 8.529, 15.665]]}, "run_times": ["melt and quench of 2 cells with the learned potential PET-MAD, 64 runs (171 atoms): 2,137 to 6,844 s each on 4 vCPUs (AMD EPYC, Intel Xeon).", "r²SCAN relaxation, 128 runs (171 atoms): 112 to 1,856 s each on 16 vCPUs (AMD EPYC, Intel Xeon).", "HSE06 single point, 4 runs (171 atoms): 634 to 1,281 s each on 16 vCPUs (AMD EPYC, Intel Xeon)."]}